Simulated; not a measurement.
{"fragment": "CHCCHCC", "formula": "C5H2", "face": "ScSi(010)", "about": "Part of a network of reactions for the thermal atomic layer deposition of ScSi on itself. The slab was cut from the crystal at rev-vdW-DF2's lattice (a = 3.975, b = 9.870, c = 3.658 Å), and is 7.6 Å thick, with its lowest 50% of atoms held and Sc and Si outermost. In rev-vdW-DF2 it had the lowest surface energy of 26 endings of 9 low-index faces that aren't polar, each in its smallest cell, at chemical potentials midway between those of the film's equilibria with its two neighbouring solids. In rev-vdW-DF2's tests of this slab with Cl, CO and an adatom, a finer k-mesh than the energies' moved an energy of adsorption by up to 0.01 eV (0.6%), a wider cell (where the site was the same) by 0.007 eV (0.3%), and more held layers by 0.02 eV (1.1%), where the percentages are of those energies' mean size. Its low work function can bring the program's warning of density in the vacuum, but 7.5 Å more vacuum moved the energies of HN(CH₃)₂, CH₃ and Br by at most 0.001 eV (0.1% of their binding).", "method": "Plane-wave PAW DFT. rev-vdW-DF2 made the structures and vibrations, from starts that learned potentials proposed, and r²SCAN+rVV10, optB88-vdW and RPBE are single points on those structures. optB88-vdW is close kin to rev-vdW-DF2, so their agreement shows little, and RPBE has no dispersion, so it binds large fragments too weakly. A star marks what is adsorbed. Each fragment is alone in its cell on a clean face, where a film that grows is crowded and rough. Energies are electronic, with no zero-point energy unless they say so. The slab is Sc32Si32, with its lowest 32 atoms held, in a cell of 1.16 nm² by 25 Å, with a dipole correction. Its k-mesh is 2×2 shifted for structures and 3×3 for energies, which are extrapolated from a Gaussian smearing of 0.2 eV. Each energy had a search for lower electronic states. rev-vdW-DF2's also tested for a magnet, and the other methods have spin only where it found one. Free molecules and solids were relaxed in rev-vdW-DF2 too, in cells and meshes of their own, and each method has one cutoff for them and the slab. Atoms count as bonded within 1.22 times the sum of their covalent radii plus 0.1 Å, and hollows of different stacking aren't told apart. Wavenumbers are with the slab held still, so by the reduced mass the stretch of a bond to one of its atoms is too low, by up to about half where that atom is much the lighter.", "search": "The learned potential PET-MAD relaxed 112 starts, which were made by docking it at random sites. It then tried 96 changes to the lowest. Another learned potential relaxed 144 more starts. DFT relaxed 5 of the proposed structures.", "known_errors": ["Against 9 binding energies of H, O and small molecules on Ru, Rh and Ir, derived from measurements, the mean absolute error was 0.33 eV (29% of the mean size) in rev-vdW-DF2, 0.49 (43%) in r²SCAN+rVV10, 0.33 (29%) in optB88-vdW and 0.29 (25%) in RPBE. In rev-vdW-DF2, all of them were too strong. RPBE's error is mostly that of NH₃ and two alkanes, which it binds too weakly or not at all. In rev-vdW-DF2, 7 differences between them of over 0.2 eV (0.61 on average) were 25% off, and 100% had the right sign. So rev-vdW-DF2 missed our pass mark (0.2 eV and 25%, with differences under 50% off and 85% right in sign). Trends between faces are barely tested. No measured case had a halogen, a precursor or a large ligand, or was on Mo or a compound.", "A random 75 early fragments were searched again, about three times as hard and from another seed. In rev-vdW-DF2 that found a state over 0.1 eV lower (3% of a mean formation energy) in 6 of them, by at most 0.8 eV. The larger ones among them had had about 50 to 65 starts on PET-MAD, where later ones have 112."], "first_starts_that_became_something_else_on_PET-MAD": {"cyclo[CCCHCCH]*": 4, "cyclo[CCCH(CCH)]*": 1}, "formation_energy_eV": {"reaction": "5 CH4(g) → CHCCHCC* + 9 H2(g)", "rev-vdW-DF2": 7.13, "r²SCAN+rVV10": 7.99, "optB88-vdW": 6.95, "RPBE": 8.54, "range": "1.59 eV, 21% of their mean size (1.04 eV without RPBE)", "signs": "agree"}, "in_rev-vdW-DF2": {"bonded": "C to 2 Sc; C to 1 Sc (×2); C to 2 Sc and 1 Si (×2)", "bonds_to_the_slab_Å": {"C1–Sc(s)": [2.25, 2.48], "C2–Sc(s)": [2.33], "C3–Sc(s)": [2.46], "C5–Sc(s)": [2.33, 2.46], "C5–Si(s)": [2.34], "C6–Si(s)": [1.99], "C6–Sc(s)": [2.26, 2.51]}, "own_bonds_Å": {"C1–C2": 1.26, "C2–C3": 1.41, "C3–H4": 1.1, "C3–C5": 1.41, "C5–C6": 1.43, "C6–H7": 1.13}, "bader_charge_e": -2.61, "bader_charges_e": {"C1": -0.46, "C2": -0.49, "C3": -0.08, "H4": 0.02, "C5": -0.53, "C6": -1.02, "H7": -0.03}, "work_function_eV": {"clean": 2.93, "with_it": 3.58}, "d_band_centre_of_the_bonded_atoms_when_clean_eV": 1.38, "largest_move_of_a_slab_atom_Å": 0.26, "wavenumbers_cm-1": "146 161 210 242 245 276 307 367 450 511 593 640 767 953 1042 1065 1249 1346 1880 2654 2953", "poses_and_their_eV_above_it_on_the_structures_mesh": [["C to 2 Sc; C to 1 Sc (×2); C to 2 Sc and 1 Si (×2)", 0.0], ["C to 2 Sc and 1 Si (×2); C to 2 Sc (×2); C to 3 Sc and 1 Si", 0.11], ["C to 2 Sc and 1 Si (×4)", 0.16], ["C to 2 Sc; C to 1 Sc (×3)", 0.19]], "structure_Å": "C1 0.00 0.00 1.83; C2 0.50 1.03 2.35; C3 1.02 2.34 2.40; H4 1.79 2.61 3.14; C5 0.57 3.28 1.44; C6 0.97 4.63 1.21; H7 1.57 5.19 1.98; Sc(s) -0.89 -1.27 0.20; Sc(s) 1.35 1.29 0.20; Si(s) 1.38 4.01 -0.64; Sc(s) -1.22 4.02 0.14; Sc(s) 1.05 6.57 0.06"}, "run_times": ["a search for a fragment's poses with the learned potential PET-MAD (71 atoms): 526 s on 16 vCPUs (AMD EPYC).", "relaxations with a learned potential, and not DFT (71 atoms): 24 s on one shared H100.", "rev-vdW-DF2 relaxation of a slab, 6 runs (64 to 71 atoms): 66 to 267 s each on 16 vCPUs (AMD EPYC, Intel Xeon).", "rev-vdW-DF2 single point on a slab, with a search for lower electronic states, 3 runs (64 to 71 atoms): 26 to 242 s each on 16 vCPUs (AMD EPYC, Intel Xeon).", "r²SCAN+rVV10 single point on a slab, with a search for lower electronic states, 2 runs (64 to 71 atoms): 99 to 174 s each on 16 vCPUs (AMD EPYC, Intel Xeon).", "optB88-vdW single point on a slab, with a search for lower electronic states, 2 runs (64 to 71 atoms): 34 to 37 s each on 16 vCPUs (AMD EPYC).", "RPBE single point on a slab, with a search for lower electronic states, 2 runs (64 to 71 atoms): 48 to 69 s each on 16 vCPUs (Intel Xeon).", "rev-vdW-DF2 force constants of an adsorbate by finite differences in the DFT code, 2 runs (71 atoms): 772 to 1,472 s each on 16 vCPUs (Intel Xeon)."]}